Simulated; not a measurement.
{"formula": "NaTlF4", "space_group": "P4/mmm", "property": "refractive index and optical absorption", "method": {"name": "r²SCAN by independent particles, moved to HSE06's gap, without excitons, local fields, phonons or spin–orbit coupling", "program": "dft", "known_error": "In our tests on 54 crystals with direct gaps over 1.2 eV, it missed the refractive index measured below the gap by 3% on average, while Abbe numbers were about a quarter too high, and absorption near the edge was often only half the measured."}, "notes": ["If p, d or f levels of Tl form a band edge, spin–orbit coupling mixes them, which can brighten a weak or forbidden transition, though not one that parity forbids, and can shrink the spread between polarisations.", "The onsets share the error of HSE06's gap. In our tests on 150 semiconductors to which it gave 1 to 4 eV, HSE06 missed the measured gap by 0.3 eV on average, and was up to about 1 eV too narrow in ionic ones.", "The remaining notes are on the crystal's structure and ground state.", "The gap of a halide in r²SCAN is typically 25 to 35% too narrow, by our tests."], "caution": "Some of these results are doubtful; see the notes after them.", "structure": {"cell": {"a": 3.763, "c": 5.466}, "sites": [["Na", "1a", 0, 0, 0], ["Tl", "1d", 0.5, 0.5, 0.5], ["F", "4i", 0, 0.5, 0.2646]], "relaxed_in": "r²SCAN", "starting_structure": "a calculated one, made by putting other elements into a structure from the Materials Project or the Crystallography Open Database and relaxing it with the learned potential PET-OMat"}, "values": {"refractive_index_at_long_wavelengths": 1.61, "electronic_permittivity": 2.61, "refractive_index_at_589_nm": 1.64, "refractive_index_at_589_nm_by_polarisation": {"across c": 1.65, "along c": 1.62}, "birefringence_at_long_wavelengths": 0.023, "birefringence_at_589_nm": 0.026, "abbe_number": 32, "onset_of_direct_absorption_at_1_per_μm_eV": 4.64, "onset_above_band_gap_eV": 0.69, "onset_of_direct_absorption_at_10_per_μm_eV": 4.94, "direct_absorption_at_589_nm_per_μm": 0, "efficiency_of_an_ideal_solar_cell_0.5_μm_thick_by_direct_absorption_percent": 0.0}, "ground_state": {"method": "r²SCAN", "program": "dft", "energy_above_hull_meV_per_atom": 0, "magnetic_order": "none"}, "notes_on_the_results": {"notes": ["Every transition is moved up by 1.28 eV, which makes the least direct gap 4.11 eV, as in HSE06. The band gap in HSE06 is 3.95 eV, and without phonons nothing is absorbed between the two.", "The transition across r²SCAN's least direct gap, at Γ, is forbidden or nearly so: its Kane energy 2|p|²/m is under 0.01 eV. The first transition at that point whose mean Kane energy is 1 eV or more lies 0.53 eV higher.", "Direct absorption that is under 1 per μm, but can still matter in a thick piece, begins at the least direct gap of 4.11 eV.", "Some polarisation reaches 1 per μm at 4.63 eV, and at 4.78 eV all of them do, a spread of 0.15 eV. By axis, it is first reached at 4.63 eV across c and 4.78 eV along c.", "Up to 11 eV, the mean ε₂, smoothed by 0.1 eV, has peaks of 1.5 at 5.5 eV, 2.5 at 8.4 eV and 0.45 at 10.1 eV.", "Spin–orbit coupling, which is left out, narrows the least direct gap by 0.06 eV, and may move the onsets by as much.", "The remaining notes are on the crystal's structure and ground state.", "Learned potentials relaxed some other structures of this formula and put them higher, and DFT didn't calculate them, so one may still be lower."]}, "run_times": {"this_property": ["HSE06 single point with band energies (6 atoms, 108 k-points, bands at 5 k-points): 10 s on 16 vCPUs (Intel Xeon).", "r²SCAN single point with independent-particle optics (6 atoms, 216 k-points, 43 bands, k·p interpolation between the k-points): 22 s on 4 vCPUs (Intel Xeon).", "r²SCAN single point with independent-particle optics (6 atoms, 216 k-points, 1 k-point for the optics, 10 empty bands): 7 s on 4 vCPUs (Intel Xeon).", "Together these used 4.6 vCPU-minutes."]}}